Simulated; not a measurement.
{"formula": "ScRh3Zn2", "space_group": "P-3m1", "property": "electric field gradients and quadrupole couplings", "method": {"name": "r²SCAN", "program": "dft", "known_error": "In our tests on 74 crystals, 83 quadrupole couplings of various elements lay typically 10% from the measured ones, and within 25% four times in five, though small ones can be far off."}, "notes": ["The gradients are for atoms at rest. Vzz is the tensor's principal value of largest size. A coupling is the size of eQVzz/h, for the isotope's tabulated quadrupole moment Q (Stone, IAEA, INDC(NDS)-0833, 2021). A site's number counts its element's sites in the structure's order."], "caution": "The crystal's structure or ground state is in some doubt; see the notes after the results.", "structure": {"cell": {"a": 4.323, "c": 10.571}, "sites": [["Sc", "2d", "1/3", "2/3", 0.1707], ["Rh", "2c", 0, 0, 0.2569], ["Rh", "2d", "1/3", "2/3", 0.4222], ["Rh", "2d", "1/3", "2/3", 0.9167], ["Zn", "1a", 0, 0, 0], ["Zn", "1b", 0, 0, 0.5], ["Zn", "2d", "1/3", "2/3", 0.6646]], "relaxed_in": "r²SCAN", "starting_structure": "a calculated one from the Alexandria database"}, "values": {"sites": {"Sc": {"Vzz_1e21_V_per_m2": -0.1, "asymmetry": 0.0, "Vzz_axis": "along c (towards a neighbouring Rh)", "isotope": "45Sc", "quadrupole_coupling_size_MHz": 0.526, "highest_NQR_line_MHz": 0.113}, "Rh1": {"Vzz_1e21_V_per_m2": -1.59, "asymmetry": 0.0}, "Rh2": {"Vzz_1e21_V_per_m2": 1.75, "asymmetry": 0.0}, "Rh3": {"Vzz_1e21_V_per_m2": -0.63, "asymmetry": 0.0}, "Zn1": {"Vzz_1e21_V_per_m2": -0.21, "asymmetry": 0.0, "isotope": "67Zn", "quadrupole_coupling_size_MHz": 0.628, "highest_NQR_line_MHz": 0.188}, "Zn2": {"Vzz_1e21_V_per_m2": -0.61, "asymmetry": 0.0, "isotope": "67Zn", "quadrupole_coupling_size_MHz": 1.79, "highest_NQR_line_MHz": 0.538}, "Zn3": {"Vzz_1e21_V_per_m2": 0.06, "asymmetry": 0.0, "isotope": "67Zn", "quadrupole_coupling_size_MHz": 0.169, "highest_NQR_line_MHz": 0.051}}}, "ground_state": {"method": "r²SCAN", "program": "dft", "energy_above_hull_meV_per_atom": 14, "magnetic_order": "none"}, "notes_on_the_results": {"notes": ["At Rh1, Rh2, Rh3, Zn1, Zn2 and Zn3, a coarser mesh of k-points may change the gradient by up to a quarter, or by 0.04 × 10²¹ V/m² where it is small.", "The remaining notes are on the crystal's structure and ground state.", "The crystal lies 14 meV per atom above another structure of this formula, one from OQMD in space group P-3m1 too but with its atoms arranged differently."]}, "run_times": {"this_property": ["r²SCAN single point with electric field gradients (12 atoms, 1,125 k-points): 24 s on 16 vCPUs (Intel Xeon).", "r²SCAN single point with electric field gradients (12 atoms, 576 k-points): 58 s on 4 vCPUs (Intel Xeon).", "Together these used 10 vCPU-minutes."]}}